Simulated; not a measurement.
{"formula": "NbIrGe", "space_group": "F-43m", "property": "Raman spectrum", "method": {"name": "harmonic modes at Γ, from force constants, Born charges and Raman tensors by perturbation theory in r²SCAN, with Placzek's formula for a powder's areas at 532 nm and 300 K, off resonance", "program": "The DFT code, with our own scripts for the modes, their symmetries and their areas", "known_error": "In our tests on 40 insulators, half of 110 measured Raman lines were met within 1.4%, and nine in ten within 7%; the line of largest area was the one that is measured strongest in 8 of 10 crystals (whose spectra we took from memory), and no efficiency was set against a measured one."}, "notes": ["Strongest means of largest area. Widths aren't calculated, and a narrow line may stand taller.", "Only a few kinds of bond are examined in naming a mode's motion, so it may also stretch others.", "Stability away from Γ wasn't calculated.", "The values leave out spin–orbit coupling.", "The remaining notes are on the crystal's structure and ground state.", "In an intermetallic compound, boride, carbide or silicide of a transition metal, the gap in r²SCAN can be too wide as well as too narrow."], "caution": "Some of these results are doubtful; see the notes after them.", "values": {"lines_allowed_by_symmetry": 2, "strongest_line_cm-1": 219, "strongest_line_percent_of_area": 60, "strongest_line_efficiency_1e-9_per_cm_per_sr": 6900, "total_efficiency_1e-9_per_cm_per_sr": 11000, "lines": [{"frequency_cm-1": 199, "symmetry": "T2", "area_percent_of_strongest": 66, "kinetic_energy_and_motion": "Ge 80%; stretches Ir–Ge"}, {"frequency_cm-1": 219, "symmetry": "T2", "area_percent_of_strongest": 100, "kinetic_energy_and_motion": "Nb 66%, Ir 34%"}], "optical_modes_by_where_symmetry_allows_them": {"Raman and infrared": "2T2"}, "mean_electronic_permittivity": 18.93}, "structure": {"cell": {"a": 5.987}, "sites": [["Nb", "4a", 0, 0, 0], ["Ir", "4c", 0.25, 0.25, 0.25], ["Ge", "4b", 0.5, 0.5, 0.5]], "relaxed_in": "r²SCAN", "starting_structure": "a calculated one from the Alexandria database"}, "ground_state": {"method": "r²SCAN", "program": "dft", "energy_above_hull_meV_per_atom": 0, "magnetic_order": "none"}, "notes_on_the_results": {"notes": ["The line at 199 cm⁻¹ is 66% as strong as the strongest, so the calculation's error could make them change places.", "With a least direct gap of only 1.48 eV in r²SCAN, the Raman strengths are rough, and in our test a gap of 1.2 eV gave ZnO the wrong strongest line. They grow fast as a gap narrows, so any error in the gap shows in them, and a laser of 2.33 eV that is near the real gap, or above it, gives other strengths, by resonance.", "Polar modes are given at their transverse frequencies, with only the Raman area that is scattered within about 15 cm⁻¹ of those. Their longitudinal and oblique waves scatter at other frequencies, up to 265 cm⁻¹, and are left out of the lines, the total and the shares."]}, "run_times": {"this_property": ["r²SCAN DFPT Γ-point phonons, permittivity and Born charges with their ground state (3 atoms, 432 k-points, further k-points of its own for the field's response): 38 s on 4 vCPUs (Intel Xeon).", "r²SCAN DFPT Raman tensors and χ⁽²⁾ with their ground state (3 atoms, 6×6×6 k-mesh, 12×12×12 k-mesh for the density and further k-points of its own for the field's response): 79 s on 16 vCPUs (Intel Xeon).", "Together these used 24 vCPU-minutes."]}}